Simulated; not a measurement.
{"material": "amorphous Hf₆₂Al₃₈ oxynitride with 40% N", "family": "amorphous high-κ oxides", "design": {"base": "Al", "second": "Hf", "second_percent": 62, "third": null, "third_percent": 0, "fourth": null, "fourth_percent": 0, "nitrogen": 40}, "nominal_atomic_percent": {"Al": 15.15, "Hf": 24.72, "N": 24.05, "O": 36.08}, "method": "One cell of this glass, which learned potentials quenched from the melt and DFT then relaxed. One cell's values scatter about the glass's. Springs kept the hot anions from pairing. So fast a quench leaves more disorder than a real glass has, and the composition may really crystallise or unmix. VASP then calculated the cells in r²SCAN+rVV10 at one k-point, without spin. A cell counts as relaxed if no force is over 0.15 eV/Å. A learned potential proposes how the ions follow a strain or a field, and directions in which it slides are pinned. That can leave one cell's modulus a fifth too high. The moduli are Voigt's averages, an upper bound. Neighbours are counted within 1.32 times the cation's usual distance to its three nearest anions, and their means are over the cations. The mean bond length averages each kind of bond's median. The formation energy is from the elements' crystals and molecules, whose runs had their own cutoff and k-meshes, with no correction. The electrons' responses are plain r²SCAN's. The spectrum is of independent electrons on a finer mesh, with the empty bands raised by HSE06's shift. Tauc's line is fitted where α is 30,000 to 200,000 per cm, and no gap is given where it ends well below the cells' lowest transitions. The index is at 633 nm, from ε∞ in a finite field, with that spectrum's dispersion.", "check_against_measurements": {"summary": "Against measurements on dense films and bulk glasses of oxides and oxynitrides, this method's mean error, and its root-mean-square error in a change, were: density 1% low and 5% (45 cases); Young's modulus 18% low and 21% (29 cases); index 1% high and 3% (34 cases); dielectric constant κ 3% low and 37% (76 cases); Tauc gap 13% low and 23% (31 cases, and 1 with no value). Over amorphous materials of all sorts, they were 1% high and 2% for 50 bond lengths, and 1% high and 13% for 53 coordination numbers. No formation energy or thermal conductivity was compared.", "properties": {"density": {"bar": "met", "least_change_taken_as_resolved": "12%"}, "Young's modulus": {"bar": "missed, with an error in a change of 21% (23% among films), against a bar of 11% and 64% for predicting no change", "least_change_taken_as_resolved": "26%"}, "refractive index": {"bar": "missed, with an error in a change of 4.1% among films, against a bar of 3.5% and 19% for predicting no change", "least_change_taken_as_resolved": "7%"}, "dielectric constant κ": {"bar": "missed, with an error in a change of 37% (45% among films), against a bar of 15% and 90% for predicting no change", "least_change_taken_as_resolved": "57%"}, "Tauc gap": {"bar": "missed, with an error in a change of 23%, against a bar of 9% and 39% for predicting no change", "least_change_taken_as_resolved": "26%"}, "mean bond length": {"bar": "missed, with an error in a change of 2.7% among films, against a bar of 2% and 22% for predicting no change", "least_change_taken_as_resolved": "4%"}, "mean coordination number": {"bar": "missed, with an error in a change of 13% (15% among films), against a bar of 10% and 69% for predicting no change", "least_change_taken_as_resolved": "17%"}}}, "atoms_in_the_cell": {"Al": 15, "Hf": 24, "N": 23, "O": 36}, "density_g_per_cm3": 7.774, "youngs_modulus_gpa": 147.305, "mean_coordination": 5.231, "mean_bond_length_angstrom": 2.035, "formation_energy_ev_per_atom": -2.709, "static_dielectric_constant": 18.972, "refractive_index": 2.235, "tauc_gap_ev": 3.679, "bulk_modulus_gpa": 116.707, "shear_modulus_gpa": 57.111, "electronic_dielectric_constant": 4.748, "hse06_gap_between_levels_at_gamma_ev": 3.367, "failures": [], "structure_from_the_learned_potential": {"cubic_cell_side_angstrom": 10.609, "positions_angstrom": {"Al": [[9.877, 5.472, 6.701], [1.084, 4.075, 8.342], [2.448, 9.256, 1.072], [10.521, 0.517, 0.88], [10.132, 8.588, 6.939], [1.521, 9.792, 9.074], [7.381, 4.103, 8.682], [3.661, 1.762, 5.398], [9.595, 5.947, 3.638], [7.743, 4.657, 1.382], [9.645, 2.918, 2.48], [2.466, 4.38, 5.313], [7.912, 1.716, 10.52], [2.133, 1.887, 7.915], [7.048, 5.05, 5.446]], "Hf": [[0.041, 2.053, 5.185], [1.823, 10.176, 6.181], [5.865, 9.05, 0.441], [8.739, 8.18, 1.319], [0.285, 9.252, 3.603], [4.706, 10.519, 7.431], [4.566, 7.51, 5.629], [7.212, 8.771, 8.104], [4.777, 1.196, 0.069], [9.29, 6.323, 9.468], [7.524, 8.444, 4.743], [2.169, 3.016, 2.307], [7.145, 1.745, 5.188], [1.618, 6.437, 0.007], [7.567, 0.345, 2.545], [5.048, 3.182, 3.102], [4.032, 10.539, 3.292], [2.594, 6.298, 3.195], [9.392, 1.099, 8.15], [5.912, 6.796, 2.565], [4.602, 4.454, 7.663], [1.672, 6.959, 6.578], [4.445, 4.72, 0.376], [4.086, 7.564, 8.757]], "N": [[5.064, 6.416, 7.394], [10.452, 6.986, 7.794], [0.753, 8.369, 5.513], [0.113, 10.049, 7.87], [5.878, 1.246, 3.324], [3.218, 4.336, 3.517], [3.111, 8.321, 7.138], [4.003, 2.826, 1.055], [3.005, 6.177, 5.29], [5.381, 9.163, 8.992], [9.582, 9.987, 2.0], [4.127, 10.051, 1.04], [5.856, 4.748, 1.891], [6.682, 0.513, 0.541], [7.978, 8.077, 9.95], [6.835, 8.85, 2.387], [0.23, 0.163, 4.776], [1.907, 1.818, 6.092], [2.738, 0.197, 8.154], [6.402, 6.628, 4.646], [3.29, 1.788, 3.519], [3.704, 10.325, 5.32], [0.971, 4.727, 6.565]], "O": [[2.785, 3.457, 8.458], [7.73, 10.577, 7.879], [0.699, 6.177, 3.599], [10.303, 7.084, 0.496], [7.972, 4.951, 10.243], [1.294, 10.335, 0.155], [8.471, 8.219, 6.493], [2.422, 5.046, 1.238], [5.991, 8.959, 6.28], [2.057, 9.815, 2.769], [0.357, 2.118, 1.483], [2.132, 7.583, 1.604], [5.043, 7.131, 0.595], [3.917, 3.537, 5.963], [4.214, 7.692, 3.446], [8.78, 4.965, 7.94], [8.925, 2.045, 6.335], [8.785, 1.873, 3.651], [7.674, 10.41, 4.613], [2.274, 8.289, 9.792], [0.532, 3.251, 3.665], [9.398, 0.82, 10.187], [7.911, 2.468, 8.96], [6.571, 4.202, 6.994], [7.803, 6.458, 1.841], [6.613, 3.62, 4.466], [0.44, 5.039, 9.665], [5.608, 4.171, 9.416], [4.979, 1.406, 8.774], [5.411, 1.441, 6.164], [8.168, 2.775, 1.287], [0.454, 2.393, 8.404], [9.2, 7.764, 3.619], [3.276, 5.785, 9.465], [9.176, 4.627, 2.531], [8.87, 5.397, 5.231]]}}, "structure_relaxed_by_dft": {"cubic_cell_side_angstrom": 10.607, "positions_angstrom": {"Al": [[9.864, 5.47, 6.698], [1.078, 4.07, 8.342], [2.439, 9.26, 1.073], [10.516, 0.515, 0.869], [10.131, 8.575, 6.941], [1.534, 9.789, 9.075], [7.379, 4.106, 8.685], [3.663, 1.755, 5.4], [9.57, 5.948, 3.615], [7.745, 4.64, 1.396], [9.657, 2.903, 2.5], [2.468, 4.394, 5.314], [7.891, 1.703, 10.503], [2.138, 1.882, 7.924], [7.043, 5.056, 5.434]], "Hf": [[0.06, 2.056, 5.207], [1.836, 10.155, 6.184], [5.857, 9.059, 0.434], [8.738, 8.176, 1.337], [0.297, 9.246, 3.596], [4.738, 10.518, 7.434], [4.546, 7.549, 5.6], [7.231, 8.749, 8.09], [4.746, 1.204, 0.04], [9.283, 6.326, 9.474], [7.521, 8.455, 4.737], [2.174, 3.003, 2.301], [7.163, 1.749, 5.201], [1.614, 6.439, 0.024], [7.571, 0.395, 2.535], [5.041, 3.182, 3.114], [4.041, 10.531, 3.289], [2.575, 6.306, 3.195], [9.388, 1.084, 8.151], [5.916, 6.789, 2.556], [4.604, 4.445, 7.656], [1.667, 6.95, 6.591], [4.45, 4.73, 0.363], [4.084, 7.554, 8.763]], "N": [[5.021, 6.413, 7.369], [10.437, 6.973, 7.789], [0.752, 8.361, 5.509], [0.123, 10.033, 7.871], [5.878, 1.256, 3.325], [3.184, 4.331, 3.527], [3.089, 8.344, 7.146], [3.999, 2.838, 1.054], [2.998, 6.195, 5.28], [5.399, 9.151, 8.974], [9.585, 9.997, 2.011], [4.115, 10.058, 1.022], [5.86, 4.748, 1.893], [6.648, 0.514, 0.532], [7.976, 8.063, 9.949], [6.842, 8.851, 2.365], [0.245, 0.161, 4.784], [1.926, 1.796, 6.106], [2.768, 0.208, 8.19], [6.378, 6.636, 4.646], [3.304, 1.792, 3.519], [3.723, 10.294, 5.312], [0.968, 4.721, 6.559]], "O": [[2.784, 3.458, 8.456], [7.714, 10.577, 7.864], [0.681, 6.151, 3.594], [10.288, 7.073, 0.509], [7.986, 4.933, 10.256], [1.294, 10.333, 0.154], [8.48, 8.226, 6.471], [2.46, 5.078, 1.254], [5.998, 8.952, 6.268], [2.067, 9.845, 2.767], [0.352, 2.117, 1.476], [2.072, 7.611, 1.629], [5.021, 7.134, 0.592], [3.916, 3.532, 5.955], [4.212, 7.705, 3.434], [8.754, 4.989, 7.936], [8.932, 2.043, 6.343], [8.786, 1.878, 3.677], [7.663, 10.414, 4.599], [2.273, 8.28, 9.799], [0.535, 3.226, 3.668], [9.379, 0.802, 10.181], [7.921, 2.472, 8.955], [6.564, 4.211, 6.99], [7.824, 6.436, 1.882], [6.609, 3.62, 4.466], [0.454, 5.047, 9.661], [5.621, 4.169, 9.416], [5.023, 1.428, 8.748], [5.408, 1.439, 6.142], [8.151, 2.718, 1.314], [0.449, 2.382, 8.386], [9.203, 7.771, 3.607], [3.275, 5.788, 9.47], [9.186, 4.6, 2.523], [8.862, 5.402, 5.219]]}}, "run_times": ["melt and quench on the learned potential PET-MAD-S 1.6 (with VASP's single points, to correct its pressure), 6 runs (98 to 103 atoms): 3,228 to 7,505 s each on 4 vCPUs (AMD EPYC, Intel Xeon).", "r²SCAN+rVV10 relaxation in VASP, 6 runs (98 to 103 atoms): 391 to 575 s each on 16 vCPUs (AMD EPYC).", "r²SCAN response to a field in VASP, 4 runs (98 to 103 atoms): 714 to 1,547 s each on 16 vCPUs (AMD EPYC, Intel Xeon).", "r²SCAN+rVV10 force constants in VASP, 4 runs (98 to 103 atoms): 520 to 853 s each on 16 vCPUs (AMD EPYC, Intel Xeon).", "r²SCAN+rVV10 elastic constants in VASP, 6 runs (98 to 103 atoms): 866 to 2,232 s each on 16 vCPUs (AMD EPYC).", "HSE06 levels in VASP, 4 runs (98 to 103 atoms): 143 to 250 s each on 16 vCPUs (AMD EPYC, Intel Xeon).", "r²SCAN optical spectrum in VASP, 4 runs (98 to 103 atoms): 778 to 1,155 s each on 16 vCPUs (AMD EPYC)."]}